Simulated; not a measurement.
{"material": "amorphous SiO₂/largely crystalline HfO₂ with an oxide layer of 75% Th and 25% Mg", "family": "dipole layers between amorphous silica and largely crystalline hafnia", "design": {"dopant": "Th", "codopant": "Mg", "share": 25}, "added_cations_1e14_per_cm2": {"Mg": 1.81, "Th": 5.44}, "method": "Learned potentials made this structure. NEP89 quenched the two films, and PET-MAD relaxed them, and then, with every mass set to 25 u, melted the middle of the stack at 5000 K, held it at 3200 K for 4.5 ps, cooled it to 1400 K in 9 ps and then to 100 K, and relaxed it. r²SCAN at 500 eV (PAW, Γ point, dipole correction) then relaxed it for up to 12 steps, towards 0.12 eV/Å. Atoms tagged 0 stayed where the potentials put them, and those tagged 2 moved as one body. The undoped stacks' and crystalline oxides' values were calculated beforehand in the DFT code, with the same PAW files. A threshold shift is the vacuum step of a blank, which is the same stack with a layer of HfO₂, less this stack's.", "check_against_measurements": "This method missed its check: for six elements, differences between mean shifts were 0.32 V off, where 0.25 was allowed and predicting no change gives 0.44. That supports a large change's direction, and not its size. The other quantities are unchecked. No measured shift was compared for Th.", "limits": "There is no silicon channel, gate metal or fixed charge, and the layer was put at the interface by hand. The potentials have no explicit long-range electrostatics. PET-MAD's energies favour large dipoles more than r²SCAN's do, so it probably exaggerates differences between layers. The slab's free faces can set its gap. The melt's height is fixed by an assumed volume for each oxide, which the added thickness mostly repeats.", "note": "This is one small glass. Its step scatters from glass to glass by 0.6 to 1.2 V, depending on the layer, so only the mean of many is a prediction. A state's shares are as the DFT code divides it among the atoms, and another division would give other shares.", "zero_of_the_shifts": "The blank only adds HfO₂ to HfO₂, which should shift nothing, yet its vacuum step lies 0.26 ± 0.05 V from that of the stack with no layer, for an unknown cause. So the zero of these shifts is unsure by about that much, and those from the blank were mostly more negative than the measured ones.", "threshold_shift_of_all_cells_V": {"mean": -0.426, "standard_error": 0.066, "cells": 126, "mean_from_the_stack_with_no_layer": -0.151}, "r2SCAN": {"vacuum_step_hafnia_less_silica_eV": -2.33, "slab_gap_eV": 3.683, "highest_filled_state_shares": {"Si": 0.03, "O": 0.94, "Hf": 0.0, "Th": 0.02, "Mg": 0.0}, "lowest_empty_state_shares": {"Si": 0.0, "O": 0.46, "Hf": 0.42, "Th": 0.11, "Mg": 0.0}, "threshold_shift_V": 0.934, "largest_force_left_eV_per_angstrom": 0.09, "dopants": {"Mg": {"effective_coordination_number": 3.96, "oxygen_bond_angstrom": 1.996, "share_of_its_oxygens_on_Si": 0.5, "share_of_its_oxygens_on_Hf": 0.12}, "Th": {"effective_coordination_number": 4.85, "oxygen_bond_angstrom": 2.309, "share_of_its_oxygens_on_Si": 0.52, "share_of_its_oxygens_on_Hf": 0.36}}, "Si_O_Si_bridges": 41, "oxygens_on_one_Si": 14, "O_O_bonds": 0}, "structure_from_the_learned_potentials": {"cell_angstrom": [10.5, 10.5, 29.0], "elements": "Si O O Si O O O O O O O O O O Si O O O O Si O Si O Si O O O Si O O Si O Si Si O O O O O Si O O Si Si Si Si Si O O O O O O Si Si O O O Si Si Si Si O O O O O O Si Si O O O O Hf O O Hf Hf O O Hf O O O O O Hf Hf O O Hf Hf O O Hf O O O O O Hf O O O Hf Hf Hf O O Hf O O O Hf O O O O O O O O Hf O Hf Hf Hf Hf O O O O O O O O Hf Hf Hf Hf O O O O O Th O O O Th Th O O O Mg Mg O Th O O O O Th O Th", "tags": "1001111100110100100000001010110110011001000101000001100100111100111110012212212222211111122211212111212122211212122211221122112121112212122211111111111111111111111111", "positions_angstrom": [[5.233, 4.96, 9.792], [6.033, 1.217, 6.247], [3.886, 8.082, 8.563], [1.118, 6.338, 10.424], [3.759, 8.012, 12.351], [8.27, 9.787, 13.996], [10.119, 0.297, 9.908], [6.578, 4.145, 10.012], [4.447, 2.524, 7.974], [1.002, 2.716, 5.21], [4.08, 5.568, 13.293], [7.634, 2.98, 12.01], [8.086, 0.843, 7.933], [1.379, 7.749, 9.632], [3.244, 1.565, 8.504], [6.092, 9.52, 7.779], [0.238, 6.586, 11.753], [9.304, 9.105, 7.982], [6.905, 5.936, 5.976], [1.547, 9.244, 5.814], [5.449, 5.414, 8.226], [9.769, 4.477, 8.443], [0.288, 3.91, 7.343], [2.596, 6.413, 5.937], [6.238, 0.341, 12.22], [10.462, 9.365, 5.535], [7.715, 10.004, 10.088], [6.982, 0.121, 6.95], [2.56, 5.984, 11.06], [7.621, 7.651, 15.884], [2.14, 1.703, 5.825], [8.481, 5.354, 11.352], [6.549, 9.684, 11.173], [4.805, 9.402, 8.75], [7.857, 9.764, 5.881], [8.995, 3.507, 9.509], [4.997, 7.006, 16.261], [8.753, 5.523, 7.753], [1.642, 5.239, 5.339], [3.885, 6.447, 11.909], [5.622, 3.816, 6.075], [9.032, 7.354, 5.918], [8.516, 5.862, 6.189], [8.484, 8.62, 12.895], [4.952, 2.414, 6.423], [10.476, 0.031, 11.507], [9.152, 8.893, 6.347], [4.192, 6.049, 5.918], [2.104, 0.169, 5.273], [2.278, 7.878, 5.232], [9.487, 4.816, 5.328], [2.835, 1.785, 10.031], [9.942, 1.248, 12.47], [5.515, 5.344, 6.59], [2.284, 7.912, 8.315], [5.205, 9.406, 10.309], [2.138, 6.531, 7.492], [2.01, 1.713, 7.461], [8.857, 10.325, 8.995], [6.198, 8.093, 16.401], [9.499, 5.885, 12.467], [7.968, 3.918, 10.755], [3.814, 0.082, 8.341], [1.738, 9.137, 7.418], [0.328, 5.314, 9.449], [9.693, 9.166, 11.959], [5.107, 6.217, 10.822], [1.743, 3.346, 11.837], [3.161, 2.9, 11.184], [0.465, 4.179, 5.753], [3.65, 2.209, 5.476], [7.137, 8.401, 12.009], [7.35, 10.141, 23.723], [2.102, 3.13, 23.74], [7.531, 8.514, 19.723], [2.102, 10.135, 23.728], [4.545, 6.627, 23.79], [2.392, 8.449, 19.685], [5.974, 3.13, 22.249], [9.789, 3.134, 23.786], [7.349, 3.137, 23.716], [0.729, 10.135, 22.257], [9.791, 6.637, 23.78], [1.563, 10.288, 11.754], [9.992, 10.072, 16.414], [6.185, 10.123, 19.99], [3.529, 6.598, 19.982], [4.925, 2.933, 17.825], [7.361, 4.78, 19.593], [2.102, 6.637, 23.739], [4.545, 3.125, 23.784], [0.731, 3.136, 22.266], [2.249, 4.897, 19.601], [8.722, 3.203, 19.568], [10.114, 4.885, 21.971], [4.861, 10.151, 18.359], [2.138, 8.383, 21.777], [8.7, 10.226, 19.973], [3.785, 8.448, 18.162], [8.861, 1.232, 17.994], [7.386, 8.384, 21.772], [10.454, 6.725, 18.177], [10.113, 8.386, 21.965], [0.956, 6.706, 20.039], [2.141, 4.887, 21.784], [8.644, 8.385, 23.354], [3.394, 1.378, 23.362], [7.579, 1.448, 19.623], [5.799, 9.68, 16.211], [7.388, 4.893, 21.768], [2.364, 1.465, 19.609], [4.545, 10.127, 23.787], [9.114, 8.231, 18.58], [9.791, 10.135, 23.78], [8.641, 1.385, 23.351], [7.385, 1.386, 21.765], [3.7, 1.213, 17.906], [6.454, 6.642, 20.087], [10.113, 1.388, 21.967], [4.858, 1.378, 21.965], [1.002, 10.138, 20.128], [1.064, 3.102, 20.15], [4.863, 4.881, 21.974], [3.394, 8.377, 23.362], [6.228, 3.049, 20.079], [4.773, 6.584, 18.396], [8.641, 4.885, 23.354], [10.194, 10.102, 18.492], [5.975, 10.131, 22.254], [3.475, 3.286, 19.292], [3.512, 10.215, 19.921], [1.118, 8.547, 18.081], [2.138, 1.39, 21.777], [4.862, 8.379, 21.971], [2.417, 8.487, 14.772], [7.351, 6.636, 23.733], [0.931, 1.374, 18.174], [0.732, 6.636, 22.262], [5.98, 6.631, 22.259], [3.397, 4.878, 23.367], [10.192, 3.022, 18.146], [6.948, 4.9, 14.6], [6.297, 8.212, 18.107], [5.874, 4.802, 18.2], [9.645, 3.427, 16.289], [8.876, 7.099, 13.429], [0.908, 2.811, 13.777], [0.73, 4.775, 18.284], [8.662, 5.607, 18.237], [7.226, 1.875, 14.55], [8.731, 5.528, 15.561], [5.625, 3.43, 13.819], [6.281, 1.356, 17.968], [1.89, 0.761, 14.432], [0.305, 6.553, 16.226], [1.226, 9.778, 15.625], [7.929, 1.229, 12.77], [4.826, 3.206, 15.907], [3.238, 10.0, 13.066], [2.013, 4.33, 14.859], [9.876, 4.758, 13.575], [3.962, 2.263, 12.479], [4.04, 3.968, 10.309], [7.901, 0.375, 15.924], [3.167, 5.59, 17.657], [2.751, 6.285, 15.366]]}, "structure_after_r2SCAN": {"cell_angstrom": [10.5, 10.5, 29.0], "elements": "Si O O Si O O O O O O O O O O Si O O O O Si O Si O Si O O O Si O O Si O Si Si O O O O O Si O O Si Si Si Si Si O O O O O O Si Si O O O Si Si Si Si O O O O O O Si Si O O O O Hf O O Hf Hf O O Hf O O O O O Hf Hf O O Hf Hf O O Hf O O O O O Hf O O O Hf Hf Hf O O Hf O O O Hf O O O O O O O O Hf O Hf Hf Hf Hf O O O O O O O O Hf Hf Hf Hf O O O O O Th O O O Th Th O O O Mg Mg O Th O O O O Th O Th", "tags": "1001111100110100100000001010110110011001000101000001100100111100111110012212212222211111122211212111212122211212122211221122112121112212122211111111111111111111111111", "positions_angstrom": [[5.343, 4.876, 9.756], [6.033, 1.217, 6.247], [3.886, 8.082, 8.563], [1.232, 6.289, 10.325], [3.873, 7.923, 12.212], [8.472, 9.765, 13.638], [10.252, 0.306, 9.764], [6.702, 4.059, 9.841], [4.447, 2.524, 7.974], [1.002, 2.716, 5.21], [4.097, 5.447, 13.071], [7.724, 2.876, 11.842], [8.086, 0.843, 7.933], [1.359, 7.754, 9.618], [3.244, 1.565, 8.504], [6.092, 9.52, 7.779], [0.497, 6.424, 11.755], [9.304, 9.105, 7.982], [6.905, 5.936, 5.976], [1.547, 9.244, 5.814], [5.449, 5.414, 8.226], [9.769, 4.477, 8.443], [0.288, 3.91, 7.343], [2.596, 6.413, 5.937], [6.24, 0.259, 12.264], [10.462, 9.365, 5.535], [7.81, 10.23, 10.181], [6.982, 0.121, 6.95], [2.756, 5.951, 10.741], [7.692, 7.766, 15.434], [2.14, 1.703, 5.825], [8.611, 5.28, 11.174], [6.602, 9.688, 11.139], [4.805, 9.402, 8.75], [7.857, 9.764, 5.881], [9.096, 3.38, 9.427], [5.133, 6.934, 15.892], [8.753, 5.523, 7.753], [1.642, 5.239, 5.339], [4.004, 6.395, 11.722], [5.622, 3.816, 6.075], [9.032, 7.354, 5.918], [8.516, 5.862, 6.189], [8.66, 8.54, 12.603], [4.952, 2.414, 6.423], [10.67, -0.054, 11.326], [9.152, 8.893, 6.347], [4.192, 6.049, 5.918], [2.104, 0.169, 5.273], [2.278, 7.878, 5.232], [9.487, 4.816, 5.328], [2.793, 1.834, 10.0], [10.113, 1.132, 12.31], [5.515, 5.344, 6.59], [2.284, 7.912, 8.315], [5.261, 9.428, 10.286], [2.138, 6.531, 7.492], [2.01, 1.713, 7.461], [8.911, 10.364, 8.969], [6.246, 8.097, 15.968], [9.645, 5.778, 12.29], [8.067, 3.838, 10.616], [3.814, 0.082, 8.341], [1.738, 9.137, 7.418], [0.338, 5.301, 9.423], [9.884, 9.03, 11.664], [5.312, 6.144, 10.769], [1.84, 3.388, 11.872], [3.199, 2.85, 11.202], [0.465, 4.179, 5.753], [3.65, 2.209, 5.476], [7.259, 8.344, 11.796], [7.528, 10.134, 23.287], [2.28, 3.123, 23.304], [7.661, 8.513, 19.298], [2.281, 10.127, 23.292], [4.724, 6.62, 23.353], [2.553, 8.421, 19.253], [6.153, 3.123, 21.813], [9.968, 3.126, 23.35], [7.528, 3.13, 23.28], [0.908, 10.128, 21.82], [9.97, 6.63, 23.344], [1.745, 10.197, 11.563], [10.064, 9.956, 16.093], [6.323, 10.114, 19.58], [3.702, 6.58, 19.597], [5.075, 2.902, 17.443], [7.523, 4.772, 19.158], [2.28, 6.63, 23.303], [4.724, 3.118, 23.348], [0.91, 3.129, 21.829], [2.42, 4.883, 19.161], [8.866, 3.211, 19.124], [10.293, 4.877, 21.535], [4.993, 10.131, 17.935], [2.317, 8.375, 21.34], [8.825, 10.224, 19.564], [3.955, 8.397, 17.776], [9.028, 1.231, 17.606], [7.565, 8.377, 21.335], [10.608, 6.722, 17.758], [10.291, 8.379, 21.529], [1.131, 6.711, 19.619], [2.32, 4.88, 21.347], [8.823, 8.378, 22.917], [3.572, 1.37, 22.926], [7.724, 1.446, 19.189], [5.738, 9.648, 15.772], [7.566, 4.885, 21.331], [2.527, 1.447, 19.171], [4.723, 10.12, 23.351], [9.291, 8.202, 18.259], [9.97, 10.128, 23.343], [8.82, 1.378, 22.914], [7.563, 1.378, 21.329], [3.842, 1.199, 17.5], [6.601, 6.639, 19.649], [10.292, 1.381, 21.53], [5.037, 1.371, 21.529], [1.159, 10.112, 19.714], [1.212, 3.073, 19.713], [5.042, 4.874, 21.538], [3.572, 8.37, 22.926], [6.384, 3.042, 19.655], [4.94, 6.548, 18.005], [8.82, 4.877, 22.918], [10.327, 10.096, 18.118], [6.154, 10.124, 21.818], [3.632, 3.251, 18.922], [3.657, 10.194, 19.496], [1.295, 8.552, 17.623], [2.316, 1.382, 21.341], [5.04, 8.371, 21.535], [2.587, 8.413, 14.575], [7.53, 6.629, 23.297], [1.098, 1.334, 17.738], [0.911, 6.628, 21.826], [6.159, 6.624, 21.823], [3.575, 4.871, 22.931], [10.372, 2.986, 17.74], [7.003, 4.857, 14.277], [6.461, 8.264, 17.662], [6.07, 4.773, 17.761], [9.878, 3.345, 15.883], [8.998, 7.028, 13.175], [0.918, 2.694, 13.772], [0.868, 4.778, 17.884], [8.802, 5.624, 17.812], [7.461, 1.82, 14.32], [8.751, 5.518, 15.262], [5.796, 3.29, 13.477], [6.427, 1.305, 17.552], [1.969, 0.642, 14.315], [0.322, 6.549, 15.823], [1.342, 9.593, 15.442], [8.108, 1.109, 12.522], [4.96, 3.134, 15.556], [3.394, 9.972, 12.954], [2.104, 4.198, 14.777], [9.915, 4.648, 13.407], [3.997, 2.069, 12.412], [4.253, 3.858, 10.446], [7.989, 0.214, 15.591], [3.36, 5.502, 17.321], [2.877, 6.176, 14.978]]}, "run_times": ["melt and quench of 2 cells with the learned potential PET-MAD, 64 runs (166 atoms): 3,061 to 6,061 s each on 4 vCPUs (AMD EPYC, Intel Xeon).", "r²SCAN relaxation, 127 runs (166 atoms): 162 to 914 s each on 16 vCPUs (AMD EPYC, Intel Xeon).", "HSE06 single point, 4 runs (166 atoms): 492 to 948 s each on 16 vCPUs (AMD EPYC, Intel Xeon)."]}